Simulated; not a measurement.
{"formula": "Sc5Zn2Sn", "space_group": "I4/mcm", "property": "Mössbauer parameters", "of": {"nucleus": "119Sn"}, "method": {"name": "r²SCAN", "program": "dft", "known_error": "In our tests its isomer shifts missed 27 measured ones by 0.12 mm/s on average, and its splittings were typically a quarter off, and too large for tin(II)."}, "notes": ["The parameters are for atoms at rest. Velocities are for the γ ray of 23.87 keV. The splitting has the sign of eQVzz, for the excited level's tabulated quadrupole moment Q of −132 mb (Stone, IAEA, INDC(NDS)-0833, 2021).", "The isomer shift is against CaSnO₃ or SnO₂, from the density at the nucleus by a straight line that is fitted to the measured shifts of 27 sites. How well it ranks similar crystals hasn't been tested.", "Spin–orbit coupling is left out, which can move the gradients at and beside Sn. In our tests it moved some heavy elements' by next to nothing, and Bi's in Bi₂Se₃ by over half."], "structure": {"cell": {"a": 7.51, "c": 12.099}, "sites": [["Sc", "4c", 0, 0, 0], ["Sc", "16l", 0.1566, 0.6566, 0.1456], ["Zn", "8h", 0.3662, 0.8662, 0], ["Sn", "4a", 0, 0, 0.25]], "relaxed_in": "r²SCAN", "starting_structure": "a calculated one from the Alexandria database"}, "values": {"sites": {"Sn": {"isomer_shift_mm_per_s": 1.7, "quadrupole_splitting_mm_per_s": 0.34, "Vzz_1e21_V_per_m2": -4.16, "asymmetry": 0, "Vzz_axis": "along c (towards a neighbouring Sc)"}}}, "ground_state": {"method": "r²SCAN", "program": "dft", "energy_above_hull_meV_per_atom": 17, "magnetic_order": "none"}, "notes_on_the_results": {"notes": ["By Löwdin's projections, Sn's valence shell holds 1.45 s and 3.68 p electrons, of which the p orbital along the axis of Vzz holds 1.24 electrons, and the two across it 1.22 each on average. These counts move charge from anions to cations, so they compare only between sites with like neighbours, and to about 0.03 electron. In our tests an imbalance of under 0.2 electron followed the gradient poorly. In a few test crystals an s electron was worth about +3.6 mm/s of shift, and a p electron −0.4."]}, "run_times": {"this_property": ["r²SCAN single point with electric field gradients (16 atoms, 600 k-points): 16 s on 16 vCPUs (AMD EPYC).", "r²SCAN single point with electric field gradients (16 atoms, 256 k-points): 33 s on 4 vCPUs (AMD EPYC).", "r²SCAN single point (16 atoms, 256 k-points): 43 s on 4 vCPUs (AMD EPYC).", "Together these used 9.3 vCPU-minutes."]}}